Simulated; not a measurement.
{"formula": "Ba2PrUO6", "space_group": "I4/m", "property": "refractive index and optical absorption", "method": {"name": "r²SCAN+U by independent particles, moved to HSE06's gap, without excitons, local fields, phonons or spin–orbit coupling", "program": "our DFT code", "known_error": "We have no test on magnets or with 4f electrons held in the core, and in our tests on 54 other crystals with direct gaps over 1.2 eV, it missed the refractive index measured below the gap by 3% on average."}, "notes": ["Spin–orbit coupling, which is left out, splits a partly filled f shell, and may change the gap and this spectrum markedly.", "The onsets share the error of HSE06's gap. We have no test on such magnets, and in our tests on four magnetic dioxides of actinides HSE06 missed the measured gap by 0.3 eV on average.", "The remaining notes are on the crystal's structure and ground state.", "Pr is calculated as trivalent, with its 4f electrons held in the core, so their moment and levels are left out. Its PAW file is pslibrary's, regenerated with an added f projector that was set by agreement with VASP.", "Pr's filled 4f level can really lie above the anions' bands, and narrow the gap greatly.", "The ground state's moments on uranium are the spins alone, without the orbital moments that spin–orbit coupling brings. The real moments on uranium, and their order, may be quite different, or they may vanish.", "The ground state's band edges weren't searched for again with spin–orbit coupling, so its gap with that may be too wide. VASP's runs for spin–orbit coupling didn't start from the ground state's filling of the orbitals, and with a U they may have ended in others.", "In our tests on UO₂, CeO₂ and CeF₃, the gap in r²SCAN+U was about 1 to 3 eV too narrow (against the measured gaps in Chen and Kaltsoyannis, J. Phys. Chem. C 126, 11426, 2022; Lukens et al., Chemical Science, 2023; and Itoh et al., Journal of Luminescence, 2009).", "With spin–orbit coupling a gap in r²SCAN+U is usually too narrow, so it needn't be nearer the real one than the gap without.", "The ground state's values with spin–orbit coupling are our DFT code's without it, plus the changes that VASP finds in r²SCAN+U, since our DFT code can't add it with our PAW files that hold 4f electrons in the core.", "r²SCAN+U can choose the wrong magnetic order, or give one to a crystal that really has none."], "caution": "The crystal's structure or ground state is in some doubt; see the notes after the results.", "structure": {"cell": {"a": 6.223, "c": 9.035}, "sites": [["Ba", "4d", 0, 0.5, 0.25], ["Pr", "2a", 0, 0, 0], ["U", "2b", 0, 0, 0.5], ["O", "4e", 0, 0, 0.2615], ["O", "8h", 0.1979, 0.3288, 0]], "relaxed_in": "r²SCAN+U (U = 1 eV on uranium)", "starting_structure": "a calculated one from the Alexandria database"}, "values": {"refractive_index_at_long_wavelengths": 1.99, "electronic_permittivity": 3.95, "refractive_index_at_589_nm": 2.03, "refractive_index_at_589_nm_by_polarisation": {"across c": 2.01, "along c": 2.05}, "birefringence_at_long_wavelengths": 0.035, "birefringence_at_589_nm": 0.037, "abbe_number": 36, "onset_of_direct_absorption_at_1_per_μm_eV": 5.45, "onset_above_band_gap_eV": 1.56, "onset_of_direct_absorption_at_10_per_μm_eV": 5.73, "direct_absorption_at_589_nm_per_μm": 0, "efficiency_of_an_ideal_solar_cell_0.5_μm_thick_by_direct_absorption_percent": 0.0}, "ground_state": {"method": "r²SCAN+U", "program": "our DFT code", "energy_above_hull_meV_per_atom": 0, "magnetic_order_without_4f_moments": "antiferromagnetic", "kind_of_order_is_decided_in_this_method": false}, "notes_on_the_results": {"notes": ["Every transition is moved up by 1.18 eV, which makes the least direct gap 3.89 eV, as in HSE06. That is also its band gap.", "The transition across r²SCAN+U's least direct gap is forbidden or nearly so: its Kane energy 2|p|²/m is under 0.01 eV. The first transition at that point whose mean Kane energy is 1 eV or more lies 2.34 eV higher.", "Direct absorption that is under 1 per μm, but can still matter in a thick piece, begins at the least direct gap of 3.89 eV.", "The polarisations' onsets lie close together: their spread, from where one reaches 1 per μm to where all do, is 0.07 eV.", "Up to 11 eV, the mean ε₂, smoothed by 0.1 eV, has peaks of 3.7 at 6.2 eV and 7.3 at 8.3 eV.", "In a magnet one shift for all transitions is crude, and those within an ion's own shell, which colour many such crystals, are missing. With uranium, spin–orbit coupling could lower the edge by anything from almost nothing to about 1.2 eV, and no value from this spectrum is corrected for that. If p, d or f levels of uranium form a band edge, spin–orbit coupling mixes them, which can brighten a weak or forbidden transition, though not one that parity forbids. The 4f electrons of Pr are held in the core, so every transition from or to them is missing, and the real crystal can absorb light below these onsets. r²SCAN+U misplaces the f levels of uranium, so the transitions from or to them are unreliable.", "The remaining notes are on the crystal's structure and ground state.", "Learned potentials relaxed some other structures of this formula and put them higher, and DFT didn't calculate them, so one may still be lower.", "The magnetic order is undecided, since the lowest states are too close to rank with confidence.", "The gap depends on the order: in r²SCAN+U and on the same k-points, another state, with a net moment of 1.0 μB per formula unit, has a gap that is 0.08 eV narrower."]}, "run_times": {"this_property": ["Our DFT code, HSE06 single point with band energies, 2 runs (20 atoms, 24 k-points, bands at 5 k-points, spin-polarised): 9.2 to 14 min each on 16 vCPUs (Intel Xeon).", "Our DFT code, PBEsol+U single point, 2 runs (20 atoms, 12 k-points, spin-polarised): 24 to 27 s each on 4 vCPUs (Intel Xeon).", "Our DFT code, PBEsol+U search for the lowest filling of the orbitals (20 atoms, 12 k-points, spin-polarised, light settings): 87 s on 4 vCPUs (Intel Xeon).", "Our DFT code, r²SCAN+U single point with independent-particle optics, 2 runs (20 atoms, 108 k-points, spin-polarised): 49 s (1 k-point for the optics, 89 empty bands) and 42 min (124 empty bands, k·p interpolation between the k-points) on 16 vCPUs (Intel Xeon).", "Together these used 18 vCPU-hours."]}}